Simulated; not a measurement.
{"property": "capture of carriers at a defect's level", "host": "wurtzite GaN", "formula": "GaN", "space_group": "P6_3mc", "defect": "Ga on a site of N", "symbol": "Ga_N", "level": "(+4/+3)", "series": ["Capture at the levels of Ga_N in wurtzite GaN", "Capture at the (+4/+3) level of Ga_N in wurtzite GaN, alone and with a neighbouring defect", "Capture at the (+4/+3) level of defects on a site of N in wurtzite GaN", "Capture at the (+4/+3) level of Ga on an anion's site, in several hosts"], "method": "Every value is calculated by DFT, and not measured, in our plane-wave PAW DFT code. Each is under its method's name: the screened hybrid HSE06; DD-r²SCAN, which is r²SCAN with a share of 1/ε∞ = 0.184 of unscreened exact exchange; the middle-range hybrid HISS; or plain r²SCAN, whose gap is too narrow. The cell has 156 sites, on r²SCAN's lattice, with one mean-value k-point and smooth cutoffs centred on 480 eV (HSE06 and HISS) and 510 eV (DD-r²SCAN and r²SCAN). Each charge's start came from a search of many sites, shapes and spins in r²SCAN and HSE06. HSE06 relaxed those starts. To find two states that a downhill path joins, one charge's structure is then given the other charge and relaxed. Each method relaxed both states at those spins, and followed each along the line through the minima, with closed shells kept unpolarised. Lower electronic states were searched for at both minima's structures, and not at the other points. The points take a looser SCF tolerance than the default, which moved a test's energy by under 0.2 meV. Where the carrier leaves its orbital on the defect, the difference of the two curves is extended as a straight line. Levels have Kumagai and Oba's correction (Phys. Rev. B 89, 195205), and count from that method's own band edges. The ions beyond the cell are added, as a second vibration that a point charge displaces, to the relaxation energies, Huang–Rhys factors, light, barriers and cross-sections. Cross-sections follow Alkauskas, Yan and Van de Walle (Phys. Rev. B 90, 075202), on each method's anharmonic curves. All take HSE06's electron–phonon coupling with the bands within 26 meV of the edge, uncorrected for the cell's charge, and a point charge's Sommerfeld factor at HSE06's harmonic mean mass. That analysis is by our own code. There is no spin–orbit coupling, dispersion term, vibrational entropy or narrowing of the gap by vibrations.", "lab_check": {"result": "This kind missed most of the marks that were set before it was compared with measurements. Only its levels passed. The figures are HSE06's, mostly for Si, Ge and GaN, and no gate oxide or silicon nitride was checked.", "levels": "Passed in HSE06 and DD-r²SCAN, and missed in the other two. 55 of 57 were found, and missed by 0.13 eV on average (10% of the gap), and by up to 0.67. DD-r²SCAN's missed by 0.13, HISS's by 0.18 and r²SCAN's by 0.28. Differences within a host missed by 0.14 eV, which is 90% of their mean size, though those over 0.2 eV had the right sign in 93% of pairs. The only three in oxides (Ga₂O₃ and ZnO) were all about 0.4 eV too shallow (34 to 71% of their depth). HSE06's gaps of GaN and AlN are 8% too narrow, and the other hybrids' 5 to 16% too wide. Oxides' gaps may be further off.", "relaxation_energies": "Missed. 20 were too large by 0.17 eV on average (53% of the measured mean), as an offset and not a factor, and the other hybrids' were larger still. In GaN about 0.07 eV of that comes from how the measured ones are defined. Changes within a host were good to 28%, and those over 0.1 eV had the right sign in 96% of pairs. Ten phonon energies were 37% too low, largely as they leave out the ions beyond the cell.", "light": "Missed. All 16 energies were too low, by 0.45 eV on average (17%; DD-r²SCAN's missed by 12% and HISS's by 11%) and by up to 1.3 in ZnO, though changes over 0.2 eV within a host all had the right sign. Ten widths in GaN were within 11% on average, but their order was unreliable.", "cross_sections": "Missed badly. 30 of 44 got a value. The 16 that release under three times their relaxation energy were off by a median factor of 10, and by up to 10⁵. The other 14 were off by a median factor of about 6,000, and by up to 10¹⁰ or more, nearly all too low, as were all 7 at attractive centres.", "barriers": "Missed. The cross-sections' own had a value for only 11, which missed by 0.02 eV on average, or as much as their size. Of the 16 classical barriers on the curves, 8 were under 0.1 eV, and the rest were 0.12 to 2.3 eV. So a high barrier or a small cross-section here doesn't show that the real capture is slow."}, "known_error": "A random sample, of 69 levels of 25 defects, was repeated in HSE06 in a cell about twice as large, at one k-point. In gaps over 2 eV the levels moved by 0.3% of the gap on average, the relaxation energies by 1.5% of their mean and the barriers by 5% of theirs. In narrower gaps those were 1.3%, 7% and 27%, the last mostly in a few cases. Cross-sections typically moved under twofold, but at worst by over 10⁵ (in Ge). By the later, fuller set of those repeats, about one in nine distances between the minima, and one in seven Huang–Rhys factors, moved by 10% or more. Searching 26 crossings in all coordinates changed their barriers by about 20% of their mean, and lowered 5 by over 0.1 eV. In a small cell, VASP's HSE06 repeated 172 sums of the two relaxation energies to 0.3% of their mean in the wider gaps, and to 0.5% in the narrower. In one more it ended in another electronic state, and was 55% higher. A barrier that rests on an extended curve is rough. Searching 47 defects again, with three times the random moves, found a state that was over 0.1 eV lower at 5 of their 154 stable charges (3%), all in oxides.", "definitions": "Q is the mass-weighted distance along the straight line from the higher charge's minimum (x = 0) to the lower's (x = 1). A charge's relaxation energy is its energy at the other's structure above its own minimum. Its phonon energy is from the cell's curvature along Q about that minimum, and its Huang–Rhys factor counts the phonons in its relaxation. A barrier on the curves is the least classical energy at which the two states meet, with the carrier at its band's edge. Tunnelling or a crossing off the line can make a real activation energy far lower, and a repulsive centre's field adds to it. Marcus's is (released − λ)²/4λ, for the mean relaxation energy λ, where the two are within twofold. A capture is inverted if it releases more than the final charge's relaxation energy. Light's energies are vertical ones, between the level and that band's edge. They're given where they lie in the gap and both charges keep the carrier on the defect, and don't show that it glows. A width is at half height, for a Gaussian. It takes one vibration along the line for all those in the cell, and so is narrower than they would give wherever soft and stiff ones both take part. A cross-section is for direct capture by many phonons alone, into one final structure, and is the coefficient over √(3kT/m), with the density-of-states mass. It leaves out capture through excited or hydrogen-like states, other vibrations, Auger capture and light, so a real one can be far larger. The carrier is taken to be in its band, though many oxides trap holes by themselves. A host's atom between the sites, with an empty site beside it, has sometimes just swung aside by about 1 Å, with its bonds whole. A small v is a vacancy.", "notes_with_values_in_HSE06_unless_they_name_another_method": ["Some of these results are doubtful; see the notes after them."], "band_gap_eV": {"HSE06": 3.21, "DD-r²SCAN": 3.69, "HISS": 4.06, "r²SCAN": 2.36}, "level_above_valence_band_eV": {"HSE06": 1.01, "DD-r²SCAN": 1.16, "HISS": 1.35, "r²SCAN": 0.4}, "distance_between_the_minima_u½Å": {"HSE06": 2.97, "DD-r²SCAN": 2.66, "HISS": 2.49, "r²SCAN": 2.61}, "longest_move_of_an_atom_Å": {"HSE06": 0.23, "DD-r²SCAN": 0.18, "HISS": 0.17, "r²SCAN": 0.16}, "part_of_each_relaxation_energy_from_ions_beyond_the_cell_eV": 0.14, "states": [{"charge": 4, "net_spin_μB": 0, "structure_in_HSE06": "One Ga lies between the sites, with 4 N at 2.09 to 2.70 Å and 3 Ga at 2.44 to 2.54 Å. A 4-fold site of N is empty, 1.36 Å from the Ga.", "relaxation_energy_eV": {"HSE06": 0.68, "DD-r²SCAN": 0.69, "HISS": 0.73, "r²SCAN": 0.62}, "phonon_energy_meV": {"HSE06": 22, "DD-r²SCAN": 25, "HISS": 28, "r²SCAN": 24}, "Huang_Rhys_factor": {"HSE06": 26.0, "DD-r²SCAN": 24.0, "HISS": 23.0, "r²SCAN": 21.0}}, {"charge": 3, "net_spin_μB": 1, "structure_in_HSE06": "One Ga lies between the sites, with 2 N at 2.12 Å and 3 Ga at 2.39 Å. A 4-fold site of N is empty, 1.25 Å from the Ga.", "relaxation_energy_eV": {"HSE06": 0.76, "DD-r²SCAN": 0.76, "HISS": 0.78, "r²SCAN": 0.67}, "phonon_energy_meV": {"HSE06": 26, "DD-r²SCAN": 28, "HISS": 31, "r²SCAN": 27}, "Huang_Rhys_factor": {"HSE06": 25.0, "DD-r²SCAN": 23.0, "HISS": 22.0, "r²SCAN": 21.0}}], "electron_capture": {"reaction": "Ga_N(+4) + e⁻ → Ga_N(+3)", "centre": "attractive", "energy_released_eV": {"HSE06": 2.2, "DD-r²SCAN": 2.53, "HISS": 2.71, "r²SCAN": 1.97}, "barrier_rests_on_an_extended_curve_in": "HSE06, DD-r²SCAN, HISS and r²SCAN", "Marcus's_barrier_eV": {"HSE06": 0.76, "DD-r²SCAN": 1.12, "HISS": 1.26, "r²SCAN": 0.67}, "emitted_light_eV": {"HSE06": 1.44, "DD-r²SCAN": 1.77, "HISS": 1.93, "r²SCAN": 1.29}, "its_width_at_0_K_eV": {"HSE06": 0.38, "DD-r²SCAN": 0.4, "HISS": 0.41, "r²SCAN": 0.38}, "absorbed_light_that_frees_the_carrier_eV": {"HSE06": 2.88, "DD-r²SCAN": 3.22, "HISS": 3.44}, "doubts_on_the_cross_section": "An attractive centre often captures much faster through its hydrogen-like states.", "direct_multiphonon_cross_section_at_300_K_cm²": {"HSE06": 5.8e-21, "DD-r²SCAN": 9.1e-24, "HISS": "under 1e-24", "r²SCAN": 5.8e-20}, "in_HSE06": {"coupling_eV_per_u½Å": 0.022, "coupling_taken_at": "Ga_N(+3)", "Sommerfeld_factor_at_300_K": 29.0, "coefficient_at_300_K_cm³_per_s": 1.5e-13, "cross_section_cm²": {"150 K": 6.7e-22, "450 K": 5.3e-20}, "its_activation_energy_near_300_K_eV": 0.12}}, "hole_capture": {"reaction": "Ga_N(+3) + h⁺ → Ga_N(+4)", "centre": "repulsive", "energy_released_eV": {"HSE06": 1.01, "DD-r²SCAN": 1.16, "HISS": 1.35, "r²SCAN": 0.4}, "barrier_on_the_curves_eV": {"HSE06": 0.05, "r²SCAN": 0.02}, "Marcus's_barrier_eV": {"HSE06": 0.03, "DD-r²SCAN": 0.07, "HISS": 0.12, "r²SCAN": 0.02}, "emitted_light_eV": {"HSE06": 0.33, "DD-r²SCAN": 0.47, "HISS": 0.62}, "its_width_at_0_K_eV": {"HISS": 0.4}, "absorbed_light_that_frees_the_carrier_eV": {"HSE06": 1.77, "DD-r²SCAN": 1.92, "HISS": 2.13, "r²SCAN": 1.07}, "doubts_on_the_cross_section": "The coupling along the line is very weak, as it is where symmetry forbids it, so other vibrations, or a band just past the edge, may carry the capture. With the coupling at Ga_N(+3) instead, HSE06 gives 1.3e-24 cm². A point charge overstates the repulsion of so heavy or weakly screened a carrier.", "direct_multiphonon_cross_section_at_300_K_cm²": {"HSE06": 1.3e-22, "DD-r²SCAN": 3.7e-23, "HISS": 8.6e-24, "r²SCAN": 1.3e-22}, "its_range_among_the_hybrids_in_decades": 1.2, "in_HSE06": {"coupling_eV_per_u½Å": 0.0031, "coupling_taken_at": "Ga_N(+4)", "Sommerfeld_factor_at_300_K": 1.5e-06, "coefficient_at_300_K_cm³_per_s": 1.3e-15, "cross_section_cm²": {"150 K": 1.6e-24, "450 K": 1.1e-21}, "its_activation_energy_near_300_K_eV": 0.15}}, "agreement_between_methods": {"the_level_lies": {"in the gap's lower half": "HSE06, DD-r²SCAN, HISS and r²SCAN"}, "the_lower_barrier_on_the_curves_is": {"the hole's": "HSE06, DD-r²SCAN, HISS and r²SCAN"}, "the_electron's_capture_is": {"inverted": "HSE06, DD-r²SCAN, HISS and r²SCAN"}, "the_hole's_capture_is": {"inverted": "HSE06, DD-r²SCAN and HISS", "not inverted": "r²SCAN"}, "range_of_λ_among_the_hybrids_as_percent_of_its_mean": 5}, "atoms_in_HSE06": {"orbital_that_takes_the_carrier": "By Löwdin's projections at x = 0.5 and one k-point, which can make like atoms differ, it has 37% on Ga1 (mostly p), 8% on N3 (mostly p), 8% on N4 (mostly p), 7% on Ga5 (mostly p), 5% on Ga3 (mostly p) and 5% on Ga4 (mostly p), and 5% on the half of the atoms that is furthest from the defect.", "bonds_and_near_distances_that_change_most_Å_from_+4_to_+3": ["Ga5–Ga1 2.545 → 2.385", "Ga6–N3 2.038 → 1.956", "Ga7–N4 2.037 → 1.955", "Ga3–Ga1 2.446 → 2.386", "Ga4–Ga1 2.444 → 2.386", "N5–Ga8 2.029 → 1.971"], "columns": "atom | place at x = 0, in Å from the defect's middle | move to x = 1, in Å | moments at x = 0 and 1, in μB | Bader charges likewise", "nearest_atoms": ["Ga1 | 0.00 0.64 -0.23 | 0.00 -0.08 0.12 | 0.00 0.28 | 0.65 0.35", "N1 | 1.50 2.04 0.20 | 0.02 -0.02 0.01 | 0.00 0.01 | -1.67 -1.67", "N2 | -1.50 2.04 0.20 | -0.01 -0.03 0.01 | 0.00 0.01 | -1.67 -1.67", "Ga2 | 0.00 -2.74 0.95 | 0.00 0.08 0.00 | 0.00 0.03 | 1.58 1.56", "Ga3 | 2.03 0.37 1.11 | -0.01 -0.03 0.04 | 0.00 0.06 | 1.53 1.47", "Ga4 | -2.03 0.37 1.11 | 0.01 -0.03 0.04 | 0.00 0.06 | 1.52 1.47", "Ga5 | 0.00 -0.73 -2.37 | 0.00 0.10 0.20 | 0.00 0.12 | 1.58 1.45", "N3 | -1.60 0.30 -2.37 | -0.07 -0.01 -0.11 | 0.00 0.09 | -1.66 -1.66", "N4 | 1.60 0.30 -2.37 | 0.07 0.00 -0.11 | 0.00 0.09 | -1.66 -1.66", "Ga6 | -1.64 0.31 -4.41 | 0.01 -0.02 -0.03 | 0.00 0.01 | 1.69 1.70", "Ga7 | 1.65 0.31 -4.41 | -0.01 -0.01 -0.03 | 0.00 0.01 | 1.69 1.70", "N5 | 0.00 -0.66 -4.87 | 0.00 0.01 -0.08 | 0.00 0.00 | -1.71 -1.70", "Ga8 | 0.01 -0.64 -6.90 | 0.00 0.00 -0.03 | 0.00 0.00 | 1.69 1.70"]}, "curves_in_HSE06": {"columns": "x | Q in u½Å | the cell's energy in eV above its own minimum, of Ga_N(+4) | of Ga_N(+3). Brackets mark a point that the curve leaves out, as one charge's electrons are changing their state there or before it, and a dash one that wasn't obtained.", "points": ["-2.21 | -6.55 | 2.655 | –", "-1.67 | -4.96 | 1.430 | –", "-1.11 | -3.28 | 0.605 | (2.100)", "-0.52 | -1.55 | 0.134 | 1.272", "0.00 | 0.00 | 0.000 | 0.616", "0.25 | 0.74 | 0.031 | 0.363", "0.50 | 1.48 | 0.129 | 0.168", "0.75 | 2.23 | 0.296 | 0.044", "1.00 | 2.97 | 0.538 | 0.000", "1.45 | 4.31 | 1.181 | 0.156", "1.88 | 5.57 | 2.048 | 0.616", "2.30 | 6.84 | 3.184 | 1.410", "2.75 | 8.15 | (4.633) | 2.605"]}, "host_crystal": {"primitive_cell_Å": ["3.1839 0.0000 0.0000", "-1.5920 2.7574 0.0000", "0.0000 0.0000 5.1846"], "supercell_matrix": [[3, -1, 1], [-2, -3, 2], [1, -2, -2]], "nearest_image_Å": 12.6, "means_over_directions_in_r²SCAN": {"optical_permittivity": 5.43, "static_permittivity": 9.95, "mean_longitudinal_optical_phonon_meV": 91}, "masses_of_one_band_and_valley_in_HSE06": {"electron": {"density_of_states": 0.2, "harmonic_mean": 0.2}, "hole": {"density_of_states": 1.4, "harmonic_mean": 0.51}}}, "notes_on_the_results": {"notes_with_values_in_HSE06_unless_they_name_another_method": ["Ga_N(+3) is never the lowest charge (a negative U), by at least 0.01 eV: +4 and +2 are equal at 1.01 eV from the valence band's edge.", "In HISS the charge correction of Ga_N(+4) is large or fits poorly, so the level is less sure."]}, "run_times": ["HSE06 relaxation and search for lower electronic states in our DFT code, 2 runs (156 atoms): 21 to 29 s each on one H200.", "HSE06 relaxation and search for lower electronic states in our DFT code (156 atoms): 26 s on one H100.", "HSE06 in our DFT code: both charges' relaxations, the points of both curves, and the searches for lower electronic states (156 atoms): 160 s on one H200.", "HSE06 relaxation of the perfect supercell, and band edges in the primitive cell, in our DFT code (156 atoms): 19 s on one H200.", "HSE06 electron–phonon couplings with the band edges in our DFT code (156 atoms): 115 s on one H100.", "DD-r²SCAN in our DFT code: both charges' relaxations, the points of both curves, and the searches for lower electronic states (156 atoms): 190 s on one H200.", "DD-r²SCAN relaxation of the perfect supercell, and band edges in the primitive cell, in our DFT code (156 atoms): 17 s on one H200.", "HISS in our DFT code: both charges' relaxations, the points of both curves, and the searches for lower electronic states (156 atoms): 199 s on one H200.", "HISS relaxation of the perfect supercell, and band edges in the primitive cell, in our DFT code (156 atoms): 28 s on one H200.", "r²SCAN in our DFT code: both charges' relaxations, the points of both curves, and the searches for lower electronic states (156 atoms): 478 s on 32 vCPUs (AMD EPYC).", "r²SCAN relaxation of the perfect supercell, and band edges in the primitive cell, in our DFT code (156 atoms): 12 s on one H200."]}